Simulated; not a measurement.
{"formula": "K3OI", "space_group": "Pm-3m", "property": "point defect", "of": {"defect": "O on I's site"}, "method": {"name": "r²SCAN+rVV10 supercell at one k-point, searched from several starting structures in PBEsol, corrected for its size, and set against HSE06's band edges", "program": "VASP 6.6.1, with our DFT code for the band edges and the permittivity, and pydefect 0.10.1 for the correction"}, "notes": ["Charges from +1 to −1 were calculated, in a supercell of 50 atoms whose images lie 11.7 Å apart. There, at one mean-value k-point, away from Γ, VASP relaxed eight defect structures with PBEsol, and then, with r²SCAN+rVV10, the best at each charge that the defect held. A relaxation stops, often at its first step in the second functional, once it is predicted to gain under 4 meV more in the first or 8 meV in the second, and that gain is counted. One that runs out of steps may have up to 50 meV left. The size correction (after Kumagai and Oba) uses a static permittivity of 7.8.", "Only the nearest neighbours are listed, so longer bonds may be left out.", "The remaining notes are on the crystal's structure and ground state.", "The gap in r²SCAN+rVV10 is typically 20 to 30% too narrow, by our tests."], "caution": "Some of these results are doubtful; see the notes after them.", "values": {"stable_charges": null, "transition_levels": null, "formation_energy_with_fermi_level_at_valence_band_top_eV": null, "formation_energy_with_fermi_level_in_mid_gap_eV": null}, "structure": {"cell": {"a": 5.25}, "sites": [["K", "3c", 0, 0.5, 0.5], ["O", "1b", 0.5, 0.5, 0.5], ["I", "1a", 0, 0, 0]], "relaxed_in": "r²SCAN+rVV10", "starting_structure": "a measured one from the Crystallography Open Database"}, "ground_state": {"method": "r²SCAN+rVV10", "program": "our DFT code", "energy_above_hull_meV_per_atom": 0, "magnetic_order": "none"}, "notes_on_the_results": {"notes": ["The band edges are HSE06's, by our DFT code, 2.4 eV apart. Aligned by the mean electrostatic potential, HSE06's valence-band top lies 0.67 eV below r²SCAN+rVV10's, and its conduction-band bottom 0.18 eV above r²SCAN+rVV10's, whose gap is 1.51 eV with the supercell's settings. These values leave out spin–orbit coupling, which hardly changes the ground state's gap. Unless it is said below, a deep level stays put while those edges move, so its depth changes by that edge's shift.", "The defect's levels aren't settled, since at a charge of +1 the whole cell rearranged. Started from the same rearrangement, the perfect supercell gains nothing that matters in PBEsol, so the rearrangement is the defect's own, and reaches too far for this cell.", "The study goes on without counting those runs of the defect, so none of the numbers below is settled. That leaves no calculated state at a charge of +1, though one there may be stable. It may lie far lower, so any formation energy below may be far too high, and any charge beyond those that were calculated is a guess. As the Fermi level rises through the gap, the defect's charge goes from 0 to −1. (0/−1) lies 0.72 eV above the valence-band top and 1.66 eV below the conduction-band bottom: its hole traps itself on a single O (one with 6 K neighbours). That comes from the closed shell's own orbital, counted from the band edge, which avoids the self-interaction that spreads such a carrier. This level moves with that edge, so HSE06's shift is no part of its depth.", "At a charge of −1, it has 7 K at 2.74 to 3.61 Å, where I had 12 K at 3.71 Å (of which 5 K are now 4.01 to 4.57 Å away), and lies 0.9 Å off the site. At a charge of 0 the defect has the trapped hole. 74% of its orbital is on one O, with 11% on another O nearby. The first O's 6 bonds to K, of 2.74 to 3.28 Å, change by between −0.02 and +0.45 Å.", "Formation energy, not settled: 0.73 eV with the Fermi level in mid-gap (1.20 eV at the valence-band top and −0.45 eV at the conduction-band bottom), under the conditions of growth that favour the defect most, with chemical potentials, counted from the elements at 0 K, of −1.57 eV for O and −2.52 eV for I, in equilibrium with solid K₂O from the Materials Project and solid K₅IO₆ (structure by analogy). Under the conditions that favour it least, it costs 1.19 eV more. Where the energy is below zero, the defect would form until it had moved the Fermi level.", "At a charge of 0 the defect can capture an electron from the conduction-band bottom, which frees 1.66 eV. Its luminescence isn't settled, since its levels aren't, so these numbers are only for information. The atoms then move, by 3.7 amu^½ Å in mass-weighted distance, and give 0.67 eV to phonons, so the emission peaks at 0.98 eV. Of that relaxation, 0.37 eV is the correction for the cell's size, mostly for the ions' polarisation beyond it. The motion and its forces are only those within the cell. By the forces that set off that motion, the phonons' mean energy is 25 meV, and so the Huang–Rhys factor is 27. That makes the band 0.30 eV wide at half its height in the cold, and 0.46 eV at 300 K. The two states' parabolas cross 0.36 eV up, which is the classical barrier to capture without light. Any error in HSE06's gap passes into these energies.", "At a charge of +1 at least one starting structure didn't settle, or rearranged the whole cell, and is left out.", "These further numbers aren't settled. A state at a charge of +1 isn't counted, since the whole cell rearranged. If it is counted, then by r²SCAN+rVV10's own states, at +1 and −1, without the trapped one, the uncounted state at a charge of +1 misses being stable by 0.68 eV.", "The remaining notes are on the crystal's structure and ground state.", "Learned potentials relaxed some other structures of this formula and put them higher, and DFT didn't calculate them, so one may still be lower."], "on_the_method": {"known_error": "This sort of defect wasn't checked systematically, but donors' levels deeper than 0.1 eV were 0.4 eV from measured ones on average, and anion vacancies' 0.6 eV; formation energies were 0.5 eV off for Schottky and Frenkel pairs, nearly all in halides, and a like calculation of neutral oxygen vacancies was 0.8 eV off."}}, "run_times": {"this_property": ["Our DFT code, r²SCAN single point, 2 runs (5 atoms): 5 s (54 k-points) and 5 s (256 k-points) on 4 vCPUs (AMD EPYC).", "Our DFT code, r²SCAN single point with band energies, 2 runs (5 atoms, 54 k-points): 5 s (bands at 2 k-points) and 7 s (bands at 36 k-points) on 4 vCPUs (AMD EPYC).", "Our DFT code, HSE06 single point (5 atoms, 54 k-points): 9 s on 16 vCPUs (AMD EPYC).", "Our DFT code, r²SCAN single point with band energies (5 atoms, 128 k-points, bands at 4 k-points): 6 s on 4 vCPUs (AMD EPYC).", "Our DFT code, r²SCAN DFPT Γ-point phonons, permittivity and Born charges with their ground state (5 atoms, 5×5×5 k-mesh, further k-points of its own for the field's response): 32 s on 4 vCPUs (AMD EPYC).", "pydefect, finite-size charge corrections, 11 runs: 2 to 3 s each on 4 vCPUs (AMD EPYC), summing to 26 s.", "Its runs, timed or not, include those on the perfect crystal, and any on an element, but not those behind its hull of competing phases."]}}